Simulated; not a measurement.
{"formula": "SrCdAs2O7", "space_group": "P-1", "property": "elastic stiffness", "method": {"name": "r²SCAN, from the stresses under strains of about 1% with the atoms relaxed, at 0 K", "program": "dft", "known_error": "In our tests of r²SCAN on semiconductors and insulators without moments, the bulk modulus was typically 6% from the measured one (167 crystals), and the shear modulus 4%, mostly too high (57)."}, "notes": ["The constants are the independent ones, in Voigt's notation, with x along a and y in the plane of a and b.", "The first three moduli are a polycrystal's, as Hill's means of Reuss's and Voigt's bounds, and they give the sound speeds and the Debye temperature. The hydrostatic bulk modulus is a single crystal's, in the limit of zero pressure. The minimum conductivity is Cahill's estimate of what vibrations alone would carry in the same solid fully disordered, at high temperature, and isn't the crystal's.", "An elastically stable crystal can still have unstable vibrations.", "The remaining notes are on the crystal's structure and ground state.", "The gap in r²SCAN is typically 20 to 30% too narrow, by our tests."], "values": {"bulk_modulus_GPa": 75.1, "shear_modulus_GPa": 35.8, "young_modulus_GPa": 92.7, "poisson_ratio": 0.29, "elastically_stable": true, "elastic_constants_GPa": {"C11": 148, "C12": 44.9, "C13": 55.0, "C22": 133, "C23": 40.8, "C33": 122, "C44": 31.0, "C55": 39.5, "C66": 27.3, "C14": -3.2, "C15": -4.1, "C16": -0.2, "C24": 3.5, "C25": -1.5, "C26": -9.4, "C34": 8.2, "C35": -5.0, "C36": -0.5, "C45": -0.7, "C46": -1.6, "C56": -2.4}, "density_g_per_cm3": 5.09, "hydrostatic_bulk_modulus_GPa": 74.1, "bulk_modulus_bounds_GPa": [74.1, 76.1], "shear_modulus_bounds_GPa": [34.6, 37.1], "universal_anisotropy_index": 0.39, "bulk_over_shear_modulus": 2.1, "young_moduli_along_x_y_z_GPa": [116, 111, 93.6], "linear_compressibilities_along_x_y_z_per_TPa": [3.31, 4.97, 5.22], "longitudinal_sound_speed_km_per_s": 4.91, "transverse_sound_speed_km_per_s": 2.65, "mean_sound_speed_km_per_s": 2.96, "debye_temperature_K": 368, "minimum_lattice_thermal_conductivity_W_per_m_K": 0.99}, "structure": {"cell": {"a": 5.798, "b": 7.157, "c": 7.49, "alpha": 100.93, "beta": 90.22, "gamma": 98.94}, "sites": [["Sr", "2i", 0.1847, 0.274, 0.4365], ["Cd", "2i", 0.1838, 0.1678, 0.9004], ["As", "2i", 0.2935, 0.6693, 0.8856], ["As", "2i", 0.3179, 0.7796, 0.3215], ["O", "2i", 0.0914, 0.8155, 0.8753], ["O", "2i", 0.1066, 0.9155, 0.3217], ["O", "2i", 0.2144, 0.4465, 0.7696], ["O", "2i", 0.2646, 0.6357, 0.4719], ["O", "2i", 0.2895, 0.6204, 0.1081], ["O", "2i", 0.4081, 0.1029, 0.6598], ["O", "2i", 0.4343, 0.2244, 0.1427]], "relaxed_in": "r²SCAN", "starting_structure": "a calculated one from the Materials Project"}, "ground_state": {"method": "r²SCAN", "program": "dft", "energy_above_hull_meV_per_atom": 0, "magnetic_order": "none"}, "run_times": {"this_property": ["r²SCAN relaxation in a fixed cell for the elastic constants, 13 runs (22 atoms, 72 k-points): from 17 s (3 steps) to 44 s (7 steps) on 16 vCPUs (AMD EPYC), summing to 6.2 min."]}}